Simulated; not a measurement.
{"formula": "LaFe2SiN", "space_group": "Cmcm", "property": "electric field gradients and quadrupole couplings", "method": {"name": "r²SCAN", "program": "dft", "known_error": "These runs use the DFT code's usual PAW data, as the ground state did."}, "notes": ["The gradients are for atoms at rest. Vzz is the tensor's principal value of largest size. A coupling is the size of eQVzz/h, for the isotope's tabulated quadrupole moment Q (Stone, IAEA, INDC(NDS)-0833, 2021).", "The gradients are those of the magnetic state, whose order, uneven filling of the orbitals or slight distortion can give a site a gradient or an asymmetry that the structure's symmetry forbids. Where it makes a site's atoms differ, the largest is given. An NQR line leaves out the hyperfine field of that order, which would split it.", "The remaining notes are on the crystal's structure and ground state.", "r²SCAN can give a metal moments that are too large, or that the real one lacks, and can choose the wrong order."], "caution": "Some of these results are doubtful; see the notes after them.", "values": {"sites": {"La": {"Vzz_1e21_V_per_m2": 5.2, "asymmetry": 0.97, "isotope": "139La", "quadrupole_coupling_size_MHz": 25.9, "highest_NQR_line_MHz": 4.99}, "Fe": {"Vzz_1e21_V_per_m2": -2.22, "asymmetry": 0.28}, "Si": {"Vzz_1e21_V_per_m2": -0.45, "asymmetry": 0.07}, "N": {"Vzz_1e21_V_per_m2": 0.25, "asymmetry": 0.41, "Vzz_axis": "at 17° to its shortest bond (to Fe)", "isotope": "14N", "quadrupole_coupling_size_MHz": 0.125, "highest_NQR_line_MHz": 0.107}}}, "structure": {"cell": {"a": 3.73, "b": 11.065, "c": 7.247}, "sites": [["La", "4c", 0, 0.4564, 0.25], ["Fe", "8f", 0, 0.1684, 0.0528], ["Si", "4c", 0, 0.7304, 0.25], ["N", "4a", 0, 0, 0]], "relaxed_in": "r²SCAN", "starting_structure": "a calculated one from the Alexandria database"}, "ground_state": {"method": "r²SCAN", "program": "dft", "energy_above_hull_meV_per_atom": 78, "magnetic_order": "antiferromagnetic"}, "notes_on_the_results": {"notes": ["By Löwdin's projections in the DFT code, N's p orbital along the axis of Vzz holds 1.42 electrons, and the two across it 1.41 each on average. These counts move charge from anions to cations, so they compare only between sites with like neighbours, and to about 0.03 electron. In our tests an imbalance of under 0.2 electron followed the gradient poorly.", "At La, Fe and Si, a coarser mesh of k-points may change the gradient by up to a quarter, or by 0.04 × 10²¹ V/m² where it is small.", "Where the asymmetry is near 1, Vzz's sign and axis say little.", "The remaining notes are on the crystal's structure and ground state.", "The ground state's bands, in r²SCAN, touch or overlap only slightly, and that functional can close a real gap."]}, "run_times": {"this_property": ["r²SCAN single point with electric field gradients (20 atoms, 576 k-points, spin-polarised): 1.9 min on 16 vCPUs (Intel Xeon).", "r²SCAN single point with electric field gradients on a coarser k-mesh as a check (20 atoms, 300 k-points, spin-polarised): 70 s on 16 vCPUs (Intel Xeon).", "r²SCAN single point (20 atoms, 120 k-points, spin-polarised): 43 s on 16 vCPUs (AMD EPYC).", "Together these used 61 vCPU-minutes."]}}